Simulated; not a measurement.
{"material": "amorphous SiO₂/largely crystalline HfO₂ with an oxide layer of 75% P and 25% Po", "family": "dipole layers between amorphous silica and largely crystalline hafnia", "design": {"dopant": "P", "codopant": "Po", "share": 25}, "added_cations_1e14_per_cm2": {"P": 5.44, "Po": 1.81}, "method": "Learned potentials made this structure. NEP89 quenched the two films, and PET-MAD relaxed them, and then, with every mass set to 25 u, melted the middle of the stack at 5000 K, held it at 3200 K for 4.5 ps, cooled it to 1400 K in 9 ps and then to 100 K, and relaxed it. r²SCAN at 500 eV (PAW, Γ point, dipole correction) then relaxed it for up to 12 steps, towards 0.12 eV/Å. Atoms tagged 0 stayed where the potentials put them, and those tagged 2 moved as one body. The undoped stacks' and crystalline oxides' values were calculated beforehand in the DFT code, with the same PAW files. A threshold shift is the vacuum step of a blank, which is the same stack with a layer of HfO₂, less this stack's. In trials with P alone, no chain of bonds joined the silica to the hafnia in 3 of 16 cells. The shift of such a cell is that of two separate faces with the oxide between them, and not of a bonded gate stack.", "check_against_measurements": "This method missed its check: for six elements, differences between mean shifts were 0.32 V off, where 0.25 was allowed and predicting no change gives 0.44. That supports a large change's direction, and not its size. The other quantities are unchecked. No measured shift was compared for P. No measured shift was compared for Po.", "limits": "There is no silicon channel, gate metal or fixed charge, and the layer was put at the interface by hand. The potentials have no explicit long-range electrostatics. PET-MAD's energies favour large dipoles more than r²SCAN's do, so it probably exaggerates differences between layers. The slab's free faces can set its gap. The melt's height is fixed by an assumed volume for each oxide, which the added thickness mostly repeats.", "note": "This is one small glass. Its step scatters from glass to glass by 0.6 to 1.2 V, depending on the layer, so only the mean of many is a prediction. A state's shares are as the DFT code divides it among the atoms, and another division would give other shares.", "zero_of_the_shifts": "The blank only adds HfO₂ to HfO₂, which should shift nothing, yet its vacuum step lies 0.26 ± 0.05 V from that of the stack with no layer, for an unknown cause. So the zero of these shifts is unsure by about that much, and those from the blank were mostly more negative than the measured ones.", "threshold_shift_of_all_cells_V": {"mean": -1.216, "standard_error": 0.086, "cells": 121, "mean_from_the_stack_with_no_layer": -0.967}, "r2SCAN": {"vacuum_step_hafnia_less_silica_eV": -0.771, "slab_gap_eV": 2.291, "highest_filled_state_shares": {"O": 0.95, "Si": 0.0, "Hf": 0.05, "Po": 0.0, "P": 0.0}, "lowest_empty_state_shares": {"O": 0.46, "Si": 0.01, "Hf": 0.0, "Po": 0.51, "P": 0.02}, "threshold_shift_V": -0.568, "largest_force_left_eV_per_angstrom": 0.115, "dopants": {"P": {"effective_coordination_number": 3.9, "oxygen_bond_angstrom": 1.538, "share_of_its_oxygens_on_Si": 0.17, "share_of_its_oxygens_on_Hf": 0.57}, "Po": {"effective_coordination_number": 2.82, "oxygen_bond_angstrom": 2.022, "share_of_its_oxygens_on_Si": 0.17, "share_of_its_oxygens_on_Hf": 0.33}}, "Si_O_Si_bridges": 43, "oxygens_on_one_Si": 10, "O_O_bonds": 0}, "structure_from_the_learned_potentials": {"cell_angstrom": [10.5, 10.5, 31.0], "elements": "O Si O O O O Si O O O Si O O O Si O O Si O Si O Si O O O Si O Si Si O Si Si O O O O Si O O O O O Si O O O O O Si Si Si Si O O O O O O O O Si O O Si Si Si O O Si O Si O Hf O O O Hf Hf Hf O O O Hf Hf O O O Hf Hf O O Hf O O O O Hf O O Hf Hf Hf O O O O O O Hf O Hf O O O O O Hf O Hf Hf O Hf O Hf O O O O O O Hf O Hf O O O O O Hf Hf O O O O Po O O O O O O O P P O O O P O P O O O O O P O P Po O O", "tags": "101011110110010110111010100010111101110000100001001010100100000101101100222222211122122112121111122112221122211121212121212121212211221212111211111111111111111111111111111", "positions_angstrom": [[7.86, 7.947, 12.487], [9.276, 6.598, 9.173], [1.425, 10.205, 10.791], [2.996, 5.014, 5.456], [7.66, 1.136, 11.793], [8.396, 8.001, 15.137], [5.373, 6.402, 14.289], [9.391, 0.033, 10.117], [1.563, 6.036, 7.187], [8.723, 6.292, 10.659], [10.41, 9.906, 11.222], [9.256, 2.443, 7.741], [2.486, 1.594, 9.181], [8.824, 1.693, 14.266], [8.118, 1.306, 7.63], [7.434, 10.104, 13.861], [0.304, 4.723, 11.383], [5.619, 5.34, 8.727], [3.633, 1.019, 11.403], [2.791, 0.353, 10.192], [3.286, 2.406, 19.746], [3.418, 9.474, 7.71], [10.168, 3.915, 13.852], [8.483, 7.932, 8.655], [2.803, 1.738, 13.743], [4.455, 5.193, 6.159], [5.246, 6.572, 5.797], [1.819, 4.564, 6.524], [8.453, 0.66, 13.152], [4.248, 5.209, 7.817], [2.97, 2.266, 12.221], [0.371, 3.284, 10.615], [9.853, 6.425, 13.109], [4.669, 2.774, 15.056], [0.328, 7.123, 9.12], [5.248, 5.229, 10.302], [7.383, 8.519, 13.916], [1.495, 2.515, 11.513], [0.644, 3.569, 9.028], [4.739, 2.2, 7.873], [10.146, 8.079, 6.746], [4.772, 8.794, 7.134], [9.157, 7.251, 11.878], [6.522, 4.073, 8.208], [7.016, 1.912, 6.596], [3.622, 9.763, 9.313], [6.17, 6.789, 8.255], [3.866, 3.634, 12.012], [5.922, 2.996, 7.117], [5.887, 7.631, 6.882], [8.384, 1.303, 10.355], [8.675, 8.676, 7.229], [5.599, 5.515, 12.916], [8.685, 10.321, 7.278], [9.398, 2.577, 10.596], [0.257, 4.085, 6.421], [2.465, 3.141, 7.045], [5.191, 7.566, 19.458], [2.119, 8.528, 7.563], [7.323, 1.287, 9.044], [10.026, 3.853, 7.874], [3.101, 0.407, 6.977], [5.366, 3.873, 5.857], [4.548, 5.085, 11.753], [0.922, 7.451, 7.626], [3.504, 1.669, 15.244], [3.728, 6.563, 14.368], [9.201, 5.213, 8.274], [0.247, 5.049, 12.96], [10.22, 8.316, 11.345], [3.167, 1.871, 7.725], [7.318, 8.254, 6.392], [9.721, 2.432, 24.014], [8.366, 9.435, 25.475], [3.115, 5.931, 25.485], [8.365, 5.931, 25.476], [9.733, 5.93, 24.007], [7.064, 4.179, 25.114], [9.733, 9.432, 24.006], [6.908, 8.994, 21.605], [9.608, 9.504, 21.759], [5.652, 0.705, 20.244], [1.819, 7.681, 25.114], [7.07, 7.682, 25.106], [9.703, 6.017, 21.817], [8.307, 0.695, 23.524], [5.916, 2.433, 25.542], [5.702, 3.811, 16.333], [5.356, 7.697, 21.413], [3.057, 4.174, 23.533], [5.787, 9.934, 17.598], [1.811, 0.683, 25.122], [1.905, 7.931, 13.295], [4.313, 9.418, 21.868], [4.638, 5.666, 21.876], [5.53, 2.285, 17.626], [8.592, 7.68, 21.312], [0.663, 2.432, 25.544], [5.586, 4.179, 23.73], [10.297, 4.126, 20.717], [3.439, 4.125, 20.999], [4.481, 5.932, 24.012], [0.337, 4.179, 23.731], [5.925, 5.937, 25.534], [1.944, 3.776, 17.977], [0.316, 2.488, 19.534], [3.07, 7.684, 23.53], [5.585, 0.686, 23.73], [4.469, 2.433, 24.021], [9.873, 2.402, 21.861], [3.697, 0.773, 21.101], [6.987, 6.442, 21.661], [5.926, 9.43, 25.536], [8.314, 0.724, 20.052], [5.596, 7.683, 23.718], [8.174, 4.55, 20.33], [7.064, 0.684, 25.113], [2.403, 1.873, 16.376], [4.48, 9.433, 24.014], [10.342, 0.799, 20.657], [3.107, 2.434, 25.502], [6.729, 1.069, 18.529], [8.308, 4.172, 23.525], [6.694, 4.395, 21.901], [0.674, 5.935, 25.538], [6.001, 5.744, 15.56], [3.115, 9.434, 25.486], [4.253, 2.494, 21.988], [0.337, 0.686, 23.731], [3.056, 0.695, 23.535], [9.379, 3.129, 15.483], [3.346, 5.358, 19.341], [1.812, 4.179, 25.121], [8.358, 2.433, 25.493], [10.156, 7.232, 17.239], [0.348, 7.682, 23.721], [6.947, 2.471, 22.033], [8.321, 7.684, 23.52], [7.208, 0.557, 21.65], [1.976, 1.754, 18.36], [10.354, 5.418, 18.973], [0.673, 9.429, 25.537], [1.595, 4.449, 21.261], [8.016, 7.769, 19.314], [6.491, 7.545, 17.976], [5.874, 4.015, 20.025], [1.802, 6.105, 17.456], [0.193, 0.087, 18.503], [7.585, 3.557, 15.835], [10.281, 4.861, 16.468], [10.402, 9.915, 16.091], [9.88, 10.464, 12.669], [2.657, 6.659, 13.256], [0.235, 5.779, 17.571], [5.926, 7.929, 14.174], [1.807, 0.434, 20.589], [4.0, 4.915, 16.992], [9.835, 0.352, 17.252], [1.73, 5.428, 13.559], [2.863, 4.97, 17.957], [7.778, 2.914, 18.595], [10.21, 1.768, 16.806], [4.063, 8.406, 16.85], [6.915, 5.23, 18.111], [3.365, 0.065, 18.114], [4.26, 9.874, 17.064], [4.208, 0.191, 15.701], [7.184, 4.166, 19.191], [10.413, 8.024, 15.32], [3.359, 6.274, 11.898], [8.344, 0.162, 17.396]]}, "structure_after_r2SCAN": {"cell_angstrom": [10.5, 10.5, 31.0], "elements": "O Si O O O O Si O O O Si O O O Si O O Si O Si O Si O O O Si O Si Si O Si Si O O O O Si O O O O O Si O O O O O Si Si Si Si O O O O O O O O Si O O Si Si Si O O Si O Si O Hf O O O Hf Hf Hf O O O Hf Hf O O O Hf Hf O O Hf O O O O Hf O O Hf Hf Hf O O O O O O Hf O Hf O O O O O Hf O Hf Hf O Hf O Hf O O O O O O Hf O Hf O O O O O Hf Hf O O O O Po O O O O O O O P P O O O P O P O O O O O P O P Po O O", "tags": "101011110110010110111010100010111101110000100001001010100100000101101100222222211122122112121111122112221122211121212121212121212211221212111211111111111111111111111111111", "positions_angstrom": [[7.731, 8.015, 12.39], [9.276, 6.598, 9.173], [1.401, 10.195, 10.796], [2.996, 5.014, 5.456], [7.633, 1.211, 11.772], [8.248, 8.094, 15.017], [5.215, 6.522, 14.225], [9.415, 0.14, 10.121], [1.563, 6.036, 7.187], [8.654, 6.296, 10.628], [10.374, 9.936, 11.229], [9.256, 2.443, 7.741], [2.486, 1.594, 9.181], [8.757, 1.718, 14.268], [8.118, 1.306, 7.63], [7.298, 10.184, 13.784], [0.276, 4.794, 11.34], [5.619, 5.34, 8.727], [3.577, 1.036, 11.411], [2.768, 0.346, 10.191], [3.09, 2.609, 19.635], [3.418, 9.474, 7.71], [10.012, 3.963, 13.748], [8.483, 7.932, 8.655], [2.665, 1.794, 13.704], [4.455, 5.193, 6.159], [5.246, 6.572, 5.797], [1.819, 4.564, 6.524], [8.383, 0.707, 13.137], [4.248, 5.209, 7.817], [2.885, 2.295, 12.189], [0.318, 3.34, 10.608], [9.726, 6.49, 13.066], [4.507, 2.912, 14.973], [0.328, 7.123, 9.12], [5.198, 5.245, 10.291], [7.226, 8.603, 13.803], [1.409, 2.523, 11.486], [0.644, 3.569, 9.028], [4.739, 2.2, 7.873], [10.146, 8.079, 6.746], [4.772, 8.794, 7.134], [9.038, 7.301, 11.826], [6.522, 4.073, 8.208], [7.016, 1.912, 6.596], [3.622, 9.763, 9.313], [6.17, 6.789, 8.255], [3.769, 3.665, 11.958], [5.922, 2.996, 7.117], [5.887, 7.631, 6.882], [8.37, 1.373, 10.349], [8.675, 8.676, 7.229], [5.459, 5.575, 12.897], [8.685, 10.321, 7.278], [9.321, 2.69, 10.576], [0.257, 4.085, 6.421], [2.465, 3.141, 7.045], [5.042, 7.736, 19.367], [2.119, 8.528, 7.563], [7.323, 1.287, 9.044], [10.026, 3.853, 7.874], [3.101, 0.407, 6.977], [5.366, 3.873, 5.857], [4.44, 5.12, 11.72], [0.922, 7.451, 7.626], [3.352, 1.803, 15.203], [3.578, 6.677, 14.29], [9.201, 5.213, 8.274], [0.127, 5.121, 12.914], [10.101, 8.356, 11.276], [3.167, 1.871, 7.725], [7.318, 8.254, 6.392], [9.542, 2.666, 23.907], [8.187, 9.67, 25.367], [2.936, 6.165, 25.377], [8.186, 6.165, 25.369], [9.554, 6.164, 23.9], [6.885, 4.413, 25.006], [9.554, 9.667, 23.898], [6.727, 9.208, 21.486], [9.427, 9.727, 21.66], [5.457, 0.942, 20.165], [1.64, 7.915, 25.007], [6.891, 7.916, 24.998], [9.526, 6.237, 21.702], [8.128, 0.93, 23.417], [5.737, 2.668, 25.435], [5.534, 3.968, 16.238], [5.176, 7.917, 21.323], [2.878, 4.408, 23.426], [5.598, 10.101, 17.581], [1.632, 0.918, 25.014], [1.755, 7.982, 13.149], [4.144, 9.652, 21.76], [4.458, 5.882, 21.754], [5.336, 2.477, 17.553], [8.422, 7.895, 21.215], [0.484, 2.666, 25.436], [5.407, 4.413, 23.622], [10.122, 4.34, 20.615], [3.267, 4.348, 20.86], [4.302, 6.166, 23.904], [0.158, 4.413, 23.624], [5.746, 6.171, 25.427], [1.723, 3.946, 17.862], [0.118, 2.685, 19.443], [2.891, 7.918, 23.423], [5.406, 0.92, 23.622], [4.29, 2.667, 23.914], [9.704, 2.64, 21.765], [3.499, 0.995, 21.021], [6.817, 6.664, 21.547], [5.748, 9.664, 25.428], [8.108, 0.962, 19.985], [5.417, 7.917, 23.61], [7.998, 4.753, 20.207], [6.885, 0.918, 25.006], [2.229, 2.023, 16.311], [4.302, 9.667, 23.906], [10.147, 1.01, 20.596], [2.928, 2.669, 25.395], [6.532, 1.257, 18.461], [8.129, 4.407, 23.418], [6.514, 4.616, 21.805], [0.495, 6.169, 25.431], [5.85, 5.929, 15.525], [2.936, 9.669, 25.378], [4.058, 2.731, 21.875], [0.158, 0.92, 23.623], [2.877, 0.929, 23.428], [9.202, 3.26, 15.405], [3.178, 5.533, 19.162], [1.633, 4.413, 25.013], [8.178, 2.668, 25.386], [9.972, 7.379, 17.055], [0.169, 7.916, 23.614], [6.751, 2.697, 21.958], [8.142, 7.918, 23.413], [6.996, 0.778, 21.577], [1.774, 1.928, 18.289], [10.17, 5.619, 18.836], [0.494, 9.663, 25.43], [1.426, 4.701, 21.108], [7.864, 7.978, 19.199], [6.341, 7.719, 17.912], [5.7, 4.202, 19.918], [1.61, 6.256, 17.277], [-0.025, 0.246, 18.458], [7.392, 3.688, 15.645], [10.074, 5.0, 16.346], [10.2, 10.082, 16.056], [9.8, 10.444, 12.69], [2.513, 6.718, 13.175], [0.05, 5.936, 17.428], [5.756, 8.043, 14.034], [1.612, 0.654, 20.502], [3.776, 5.029, 16.809], [9.631, 0.531, 17.21], [1.594, 5.5, 13.547], [2.663, 5.123, 17.798], [7.593, 3.114, 18.461], [10.023, 1.948, 16.78], [3.883, 8.57, 16.787], [6.721, 5.418, 18.001], [3.171, 0.221, 18.069], [4.08, 10.027, 17.034], [4.056, 0.348, 15.673], [7.003, 4.356, 19.084], [10.228, 8.252, 15.23], [3.225, 6.28, 11.834], [8.141, 0.341, 17.323]]}, "run_times": ["melt and quench of 2 cells with the learned potential PET-MAD, 64 runs (171 atoms): 2,550 to 6,141 s each on 4 vCPUs (AMD EPYC, Intel Xeon).", "r²SCAN relaxation, 126 runs (171 atoms): 370 to 3,231 s each on 16 vCPUs (AMD EPYC, Intel Xeon).", "HSE06 single point, 4 runs (171 atoms): 713 to 1,000 s each on 16 vCPUs (AMD EPYC)."]}